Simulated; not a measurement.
{"material": "amorphous In₁₅S₈₅", "nominal_atomic_percent": {"In": 15.0, "S": 85.0}, "how_its_cells_were_made": "A learned potential (a NEP) cooled 6 melts of about 100 atoms (starting temperature 1200 K) at 0.7 to 2.1 K/ps, under 0.3 GPa, and another, PET-MAD, annealed them. VASP, in r²SCAN+rVV10 without spin, then relaxed each glass's atoms and volume at 0 K. The melts were cooled under a load, which was chosen to bring six trial glasses near their measured densities. So fast a quench leaves more disorder than a real glass has, and the composition may really crystallise or unmix.", "cell": "Number 5 of 6. One cell's values scatter about the glass's.", "atoms_in_the_cell": {"In": 16, "S": 87}, "structure": {"method": "A learned potential's quench, last relaxed in r²SCAN+rVV10 by our DFT code.", "cubic_cell_side_angstrom": 13.908, "positions_angstrom": {"In": [[9.85, 7.02, 12.56], [12.67, 7.98, 1.14], [5.75, 11.0, 3.03], [6.02, 7.18, 3.23], [11.31, 3.71, 5.85], [10.27, 7.14, 4.56], [5.33, 10.3, 10.11], [9.09, 4.89, 9.39], [8.64, 12.16, 8.95], [9.49, 9.54, 1.52], [6.0, 8.85, 13.68], [7.24, 5.76, 6.34], [7.71, 9.4, 5.85], [12.28, 4.37, 2.41], [8.86, 10.73, 12.04], [8.96, 8.38, 9.16]], "S": [[1.74, 0.76, 8.2], [4.14, 5.48, 3.54], [5.33, 4.17, 6.37], [5.06, 12.55, 13.66], [8.6, 0.98, 1.9], [0.7, 5.77, 10.87], [12.47, 13.71, 7.27], [3.65, 2.86, 1.75], [8.1, 10.61, 3.76], [2.87, 7.77, 9.2], [7.1, 10.28, 8.08], [6.34, 1.75, 9.28], [3.04, 0.47, 3.96], [13.74, 1.09, 13.38], [1.75, 6.27, 12.56], [13.49, 10.73, 10.05], [3.84, 9.28, 8.26], [0.57, 10.05, 6.8], [12.4, 3.46, 11.57], [3.63, 12.65, 9.85], [1.43, 9.27, 3.09], [13.6, 9.36, 8.54], [1.0, 9.22, 1.17], [10.71, 6.56, 10.22], [11.43, 2.76, 9.91], [1.83, 1.66, 5.11], [13.39, 3.24, 7.1], [2.55, 12.77, 8.09], [11.33, 8.87, 3.11], [8.84, 6.96, 1.06], [2.92, 6.14, 7.92], [4.66, 11.77, 5.18], [10.58, 0.47, 6.79], [6.83, 6.62, 0.79], [1.16, 6.17, 6.81], [2.84, 12.36, 4.46], [6.96, 1.27, 6.08], [9.21, 3.98, 7.08], [3.66, 2.97, 10.93], [5.79, 7.87, 5.62], [1.61, 7.18, 3.66], [4.24, 9.38, 12.1], [11.32, 0.69, 10.22], [2.14, 12.4, 11.31], [13.77, 13.0, 2.05], [0.32, 2.83, 2.24], [12.27, 5.68, 4.59], [13.56, 5.18, 7.81], [4.39, 12.66, 1.67], [4.85, 3.23, 9.27], [7.26, 6.52, 8.74], [12.07, 5.73, 0.37], [5.95, 0.48, 7.7], [0.95, 13.52, 0.37], [1.06, 6.19, 2.13], [6.96, 12.09, 10.92], [10.02, 3.39, 13.91], [0.45, 3.72, 10.92], [9.9, 8.48, 6.61], [11.16, 9.08, 13.33], [2.78, 1.98, 6.92], [8.87, 2.59, 3.0], [5.98, 1.76, 13.53], [5.56, 2.22, 1.63], [4.38, 4.21, 12.43], [10.91, 2.47, 3.58], [10.65, 12.15, 1.13], [1.33, 10.54, 11.2], [7.85, 8.38, 11.65], [4.7, 8.98, 2.05], [9.57, 1.49, 13.84], [10.4, 12.53, 13.05], [3.75, 6.12, 12.01], [12.59, 11.45, 1.45], [9.3, 12.81, 6.63], [5.71, 2.6, 5.11], [3.76, 4.96, 1.64], [10.25, 10.43, 9.88], [0.64, 2.85, 0.21], [8.24, 5.84, 4.03], [13.0, 10.88, 5.63], [7.58, 10.68, 0.43], [9.39, 0.24, 10.49], [4.52, 0.47, 12.91], [8.03, 3.5, 11.17], [13.34, 12.91, 5.59], [8.4, 4.52, 12.87]]}}, "density": {"method": "The volume that VASP's r²SCAN+rVV10 gave after the learned potential's quench.", "known_error": "It was about 4% under the measured density in 32 chalcogenide glasses and films.", "g_per_cm3": 2.86}, "thermal_conductivity": {"method": "Calculated by the harmonic theory of Allen and Feldman, in r²SCAN+rVV10 without spin, by our plane-wave PAW DFT code. That relaxed the cell's atoms again at its volume, to 0.003 eV/Å, and found its force constants by perturbation theory, at 300 eV and Γ. They were interpolated to 4×4×4 wavevectors. The long-ranged forces of the Born charges are left out in this cell, where the filled and empty levels at that k-point, which may be a defect's, lie within 0.5 eV, and the levels there are smeared by 0.05 eV. A mode's diffusivity sums its couplings to the others by the heat flux, and we gave that sum's delta function a Gaussian's standard deviation of 0.61 meV, which is four spacings of the lower half of the modes. The modes have Bose–Einstein statistics, and the structure is frozen at every temperature. Anharmonicity, the long free paths of sound waves, any electrons' heat and a film's interfaces are left out.", "known_error": "It usually reads low, and it failed its check on changes. For about 35 chalcogenide glasses and films at room temperature, it gave a median of about 0.75 of the measured value, and 0.6 to 1.15 for eight in ten. Most bulk selenides read about 0.7, as did Ge₂Sb₂Te₅, the best-measured film, while one laboratory's films and two Te-rich glasses mostly read high. It followed the changes among bulk Ge–Ga–Se glasses, but among like tellurides it did worse than assuming none. Other temperatures are unchecked, and many such glasses soften or crystallise below 600 K.", "cautions": ["Some of these results are doubtful; see the notes after them."], "at_300_k_w_per_m_k": 0.182, "along_x_y_and_z_at_300_k_w_per_m_k": [0.161, 0.169, 0.217], "by_temperature_w_per_m_k": {"100 K": 0.155, "150 K": 0.17, "200 K": 0.176, "250 K": 0.18, "300 K": 0.182, "400 K": 0.185, "500 K": 0.186, "600 K": 0.186}, "notes_on_the_results": {"cautions": ["In this cell, some interpolated modes away from Γ are imaginary, and are left out."]}}, "notes_on_the_results": {"remarks": ["1 of the 6 melts showed Bragg peaks at first, and ended amorphous only when cooled again, faster."]}, "run_times": ["r²SCAN+rVV10 relaxation, perturbation theory and Allen–Feldman sums in our DFT code (103 atoms): 488 s on 16 vCPUs (AMD EPYC)."]}